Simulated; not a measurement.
{"formula": "CdSe", "space_group": "P6_3mc", "property": "point defect", "of": {"defect": "interstitial Cd"}, "method": {"name": "DD-RSH-CAM supercell at one k-point, with the atoms held where r²SCAN+rVV10 left them after a search in PBEsol, and corrected for its size", "program": "VASP 6.6.1, with our DFT code for the band gap and the permittivities, and pydefect 0.10.1 for the correction", "known_error": "This sort of defect wasn't checked systematically, but donors' levels deeper than 0.1 eV were 0.4 eV from measured ones on average, and anion vacancies' 0.2 eV."}, "notes": ["Charges from +2 to 0 were calculated, in a supercell of 56 atoms whose images lie 11.4 Å apart. There, at one mean-value k-point, away from Γ, VASP relaxed nine defect structures with PBEsol, and then, with r²SCAN+rVV10, the best at each charge that the defect held. A relaxation stops, often at its first step in the second functional, once it is predicted to gain under 4 meV more in the first or 8 meV in the second, and that gain is counted. One that runs out of steps may have up to 50 meV left. The size correction (after Kumagai and Oba) uses a static permittivity of 9.7 to 9.9 by axis.", "VASP then ran DD-RSH-CAM on four of the defect's structures and on the perfect cell, with the atoms held. Those are the states that were stable in r²SCAN or might become so, and the hybrid hasn't tested any other charge. The valence-band top is the perfect cell's highest level, moved by r²SCAN's step from its k-point to the true top, and the gap of 2.1 eV is DD-RSH-CAM's by our DFT code. DD-RSH-CAM's share of exact exchange falls from 100% at short range to 16% at long range, which is the inverse of the crystal's electronic permittivity, and is half way between at 0.4 Å.", "Only its likeliest places were calculated, so a lower one may have been missed. Only the nearest neighbours are listed, so longer bonds may be left out.", "A shallow level's depth isn't the hybrid's own, since the model takes its mass and permittivity from the study in r²SCAN.", "The remaining notes are on the crystal's structure and ground state.", "A crystal with this formula and space group has been made, but this one began from another, predicted structure, and needn't have the same arrangement of atoms."], "caution": "Some of these results are doubtful; see the notes after them.", "structure": {"cell": {"a": 4.316, "c": 14.081}, "sites": [["Cd", "2a", 0, 0, 0], ["Cd", "2b", "1/3", "2/3", 0.2501], ["Se", "2a", 0, 0, 0.1877], ["Se", "2b", "1/3", "2/3", 0.4379]], "relaxed_in": "r²SCAN+rVV10", "starting_structure": "a calculated one from the Open Quantum Materials Database"}, "values": {"host_band_gap_eV": 2.06, "stable_charges": [2, 1, 0], "further_charges_may_be_stable": true, "transition_levels": [{"charges": "+2/+1", "above_valence_band_eV": 2.0, "below_conduction_band_eV": 0.06, "kind": "shallow donor"}, {"charges": "+1/0", "above_valence_band_eV": 2.04, "below_conduction_band_eV": 0.02, "kind": "shallow donor"}]}, "ground_state": {"method": "r²SCAN+rVV10", "program": "our DFT code", "energy_above_hull_meV_per_atom": 0, "magnetic_order": "none"}, "notes_on_the_results": {"notes": ["As the Fermi level rises through the gap, the defect's charge goes from +2 to +1, then 0. (+2/+1) is shallow: no deeper state of its electron was found, and a hydrogen-like model with a calculated band mass of 0.11 free-electron masses binds it by roughly 0.064 eV. (+1/0) is shallow: no deeper state of its electron was found, and a hydrogen-like model with a calculated band mass of 0.11 free-electron masses binds it by roughly 0.016 eV. No negative state was found to be stable in the gap.", "Counting from the valence-band top, the study from r²SCAN+rVV10's energies, in HSE06's gap of 1.6 eV, has (+2/+1) shallow, about 0.064 eV from the conduction-band bottom by a hydrogen-like model; (+1/0) shallow, about 0.016 eV from the conduction-band bottom by a hydrogen-like model.", "At a charge of +2, it has 4 Se at 2.66 Å and 5 Cd at 3.20 to 3.23 Å.", "No run was made at a negative charge, since the search stops where PBEsol shows no level of the defect's own for more electrons, so such a state isn't ruled out.", "These further numbers aren't settled. Another state at a charge of +1 isn't counted, since a carrier has a wide orbital, which in so small a cell gains too much by exchange with itself. If it is counted, then by DD-RSH-CAM's own states, at +2, +1 and 0, (+2/+1) lies 0.15 eV inside the conduction band. The energy of so spread an electron depends on the cell. At its one k-point, the perfect crystal's lowest empty level lies 1.12 eV above the conduction-band bottom, and the electron gains up to 0.24 eV by exchange with itself.", "The remaining notes are on the crystal's structure and ground state.", "At its size, the gap in r²SCAN+rVV10 is typically 20 to 40% too narrow, by our tests, and can be under half the real one."]}, "run_times": {"this_property": ["Our DFT code, r²SCAN DFPT permittivity and Born charges with their ground state (8 atoms, 147 k-points, 400-point k-mesh for the density and further k-points of its own for the field's response): 69 s on 16 vCPUs (AMD EPYC).", "Our DFT code, RPA@r²SCAN dielectric matrix at one q-point with its ground state (8 atoms, 4 k-points, 948 empty bands, 150 eV screening cutoff): 21 s on 16 vCPUs (AMD EPYC).", "Our DFT code, DD-RSH-CAM single point (8 atoms, 98 k-points): 50 s on 16 vCPUs (AMD EPYC).", "Our DFT code, r²SCAN single point, 2 runs (8 atoms): 8 s (54 k-points) and 14 s (243 k-points) on 4 vCPUs (AMD EPYC).", "Our DFT code, r²SCAN single point with band energies, 3 runs (8 atoms): from 9 s (54 k-points, bands at 3 k-points) to 13 s (54 k-points, bands at 46 k-points) on 4 vCPUs (AMD EPYC), summing to 34 s.", "Our DFT code, HSE06 single point (8 atoms, 98 k-points): 45 s on 16 vCPUs (AMD EPYC).", "Our DFT code, r²SCAN DFPT Γ-point phonons, permittivity and Born charges with their ground state (8 atoms, 147 k-points, 400-point k-mesh for the density and further k-points of its own for the field's response): 86 s on 16 vCPUs (AMD EPYC).", "pydefect, finite-size charge corrections, 11 runs: 2 to 3 s each on 4 vCPUs, summing to 23 s.", "Its runs, timed or not, include those on the perfect crystal, and the semilocal search for the defect's structures."]}}